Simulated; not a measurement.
{"formula": "RuO2", "space_group": "P4_2/mnm", "property": "dilute substitutional solute", "of": {"solute": "Sb"}, "method": {"name": "r²SCAN supercell, relaxed in a fixed cell and corrected for its strain", "program": "dft", "known_error": "In pure non-magnetic metals, plain r²SCAN missed 22 measured heats of solution by 0.13 eV on average and up to 0.5, 32 changes of volume by 0.6 Å³ and up to 3.8, with transition metals' the worst, and 18 bindings with a vacancy by 0.07 eV and up to 0.2, and all three heats at saturation were 0.3 to 0.7 eV too high; no compound was checked; no magnet was checked in this functional."}, "notes": ["Those differ slightly, which adds to the error of any difference between the runs, and can by itself fail a check.", "One atom of Sb took the place of one of Ru or O in an antiferromagnetic supercell of 72 atoms that repeats every 9.3 Å, and the atoms were relaxed in the fixed cell. Each of two unlike sites was calculated.", "No site between the atoms was calculated. Each relaxation kept its starting symmetry, so a lower form with less would have been missed. Zero-point motion and the entropy of vibrations are left out.", "The remaining notes are on the crystal's structure and ground state.", "Without a U, r²SCAN can turn an insulating oxide or halide with moments into a metal.", "r²SCAN can give a metal moments that are too large, or that the real one lacks, and can choose the wrong order."], "caution": "The crystal's structure or ground state is in some doubt; see the notes after the results.", "structure": {"cell": {"a": 4.497, "c": 3.111}, "sites": [["Ru", "2a", 0, 0, 0], ["O", "4f", 0.3045, 0.3045, 0]], "relaxed_in": "r²SCAN", "starting_structure": "a measured one from the Crystallography Open Database"}, "values": {"replaces": "Ru", "heat_of_solution_from_its_element_eV": -2.53, "chemical_potential_of_the_replaced_atom_for_that_heat_from_its_element_eV": -1.38, "heat_of_solution_at_saturation_eV": -0.18, "change_of_volume_Å3_per_solute_atom": 4.8}, "ground_state": {"method": "r²SCAN", "program": "dft", "energy_above_hull_meV_per_atom": 0, "magnetic_order": "antiferromagnetic"}, "notes_on_the_results": {"notes": ["Its heat of solution on Ru is −2.53 eV, counted from rhombohedral Sb (space group R-3m), so dissolving it gives off heat. That is for the growth of the host that favours the solute most, with a chemical potential, counted from the element at 0 K, of −1.38 eV for Ru, in equilibrium with O₂ gas at 1000 K and 1 bar. It would be 2.14 eV on O, in the growth that favours each. At saturation the heat on Ru is −0.18 eV, with chemical potentials, counted from the elements at 0 K, of −0.96 eV for Sb and 0.00 eV for Ru, in equilibrium with solid RuSbO₄ from Alexandria. With little or no cost even then, it may dissolve far beyond the dilute limit, or form a compound that isn't listed.", "Relaxing moves the nearest atoms: 6 O by 0.01 Å outwards on average. By the cell's stress and the host's bulk modulus, each atom of Sb would swell the crystal by 4.8 Å³, or 46% of a mean atom's volume. For the fixed cell's strain, 0.02 eV has been taken off its energy there. The Sb has next to no moment.", "The remaining notes are on the crystal's structure and ground state.", "The ground state leaves out spin–orbit coupling, which is strong on Ru, and can change or remove the moments, and with them the order and any gap."]}, "run_times": {"this_property": ["Choice of a supercell: 2 s on 16 vCPUs (AMD EPYC).", "r²SCAN single point, 4 runs (spin-polarised): from 39 s (6 atoms, 2,520 k-points) to 8.0 min (72 atoms, 210 k-points) on 16 vCPUs, summing to 10 min.", "r²SCAN single point (72 atoms, 210 k-points, spin-polarised): 8.6 min on 32 vCPUs (AMD EPYC).", "r²SCAN relaxation in a fixed cell, 3 runs (72 atoms, 3×3×3 k-mesh, spin-polarised, 5 steps): 93 s to 3.1 min each on 16 vCPUs (AMD EPYC), summing to 6.2 min.", "r²SCAN relaxation in a fixed cell (72 atoms, 3×3×3 k-mesh, spin-polarised, 25 steps): 80 min on 16 vCPUs (AMD EPYC).", "Together these used 31 vCPU-hours.", "Its runs, timed or not, include those on the perfect crystal, but not any shared ones behind its elements' energies and its competing phases."]}}